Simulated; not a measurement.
{"formula": "CaLaCuSe3", "space_group": "Pnma", "property": "band gap", "method": {"name": "HSE06, without phonons or spin–orbit coupling, but for the values that name the coupling", "program": "dft", "known_error": "In our tests on 80 compounds of Cu or Ag, HSE06 missed the measured gap by 0.35 eV on average, and was usually too narrow."}, "caution": "The crystal's structure or ground state is in some doubt; see the notes after the results.", "structure": {"cell": {"a": 11.527, "b": 4.146, "c": 11.892}, "sites": [["Ca", "4c", 0.1833, 0.25, -0.0045], ["La", "4c", 0.516, 0.25, 0.1855], ["Cu", "4c", 0.2571, 0.25, 0.7145], ["Se", "4c", 0.1185, 0.25, 0.5585], ["Se", "4c", 0.283, 0.25, 0.3146], ["Se", "4c", 0.4476, 0.25, 0.6303]], "relaxed_in": "r²SCAN+rVV10", "starting_structure": "a calculated one from the Open Quantum Materials Database"}, "values": {"band_gap_eV": 1.66, "gap_type": "direct", "valence_top_at": "Γ", "conduction_bottom_at": "Γ", "least_direct_gap_eV": 1.66, "band_gap_with_spin_orbit_eV": 1.63}, "ground_state": {"method": "r²SCAN+rVV10", "program": "dft", "energy_above_hull_meV_per_atom": 29, "band_gap_eV": 1.17, "magnetic_order": "none"}, "notes_on_the_results": {"notes": ["The gap with spin–orbit coupling is HSE06's, less the 0.03 eV that the coupling takes from the gap in r²SCAN on this structure.", "The remaining notes are on the crystal's structure and ground state.", "The crystal's relaxation moved far from the starting structure."]}, "run_times": {"this_property": ["HSE06 single point with band energies (24 atoms, 32 k-points, bands at 1 k-point): 81 s on 32 vCPUs (Intel Xeon).", "r²SCAN single point (24 atoms, 20 k-points): 40 s on 4 vCPUs (Intel Xeon).", "r²SCAN single point (24 atoms, 84 k-points): 19 s on 16 vCPUs (Intel Xeon).", "r²SCAN single point with band energies (24 atoms, 20 k-points, bands at 54 k-points): 56 s on 16 vCPUs (Intel Xeon).", "r²SCAN single point with band energies (24 atoms, 20 k-points, bands at 4 k-points): 26 s on 4 vCPUs (Intel Xeon).", "r²SCAN+SOC single point with band energies (24 atoms, 20 k-points, with a search for the band edges over many further k-points): 81 s on 16 vCPUs (Intel Xeon).", "Together these used 89 vCPU-minutes.", "Of these, the runs added for a study of the band edges with spin–orbit coupling (methods run: r²SCAN, r²SCAN+SOC) used 46 vCPU-minutes.", "A calculation may also rest on runs that weren't added for it."]}}